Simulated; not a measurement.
{"formula": "GdPS", "space_group": "Pnma", "property": "electric field gradients and quadrupole couplings", "method": {"name": "r²SCAN", "program": "dft", "known_error": "In our tests on 74 crystals, none a known magnet or with a U, 83 quadrupole couplings lay typically 10% from the measured ones, but small ones can be far off, and in four salts with nearly degenerate d orbitals Fe's Mössbauer splittings were mostly 1.6 to 3 times too large."}, "notes": ["The gradients are for atoms at rest. Vzz is the tensor's principal value of largest size. A coupling is the size of eQVzz/h, for the isotope's tabulated quadrupole moment Q (Stone, IAEA, INDC(NDS)-0833, 2021). A site's number counts its element's sites in the structure's order.", "Spin–orbit coupling is left out, which can move the gradients at and beside Gd. In our tests it moved some heavy elements' by next to nothing, and Bi's in Bi₂Se₃ by over half.", "The gradient at Gd1 and Gd2 is less sure than the known error says: in our tests on three metals, Gd's was 0.4 to 1.6 times the measured one.", "The gradients are those of the magnetic state, whose order, uneven filling of the orbitals or slight distortion can give a site a gradient or an asymmetry that the structure's symmetry forbids. Where it makes a site's atoms differ, the largest is given. An NQR line leaves out the hyperfine field of that order, which would split it.", "The remaining notes are on the crystal's structure and ground state.", "r²SCAN can choose the wrong magnetic order, or give one to a crystal that really has none."], "caution": "The crystal's structure or ground state is in some doubt; see the notes after the results.", "values": {"sites": {"Gd1": {"Vzz_1e21_V_per_m2": 7.18, "asymmetry": 0.16, "isotope": "155Gd", "quadrupole_coupling_size_MHz": 220, "highest_NQR_line_MHz": 111}, "Gd2": {"Vzz_1e21_V_per_m2": 6.8, "asymmetry": 0.57, "isotope": "155Gd", "quadrupole_coupling_size_MHz": 209, "highest_NQR_line_MHz": 110}, "P": {"Vzz_1e21_V_per_m2": -11.2, "asymmetry": 0.62}, "S1": {"Vzz_1e21_V_per_m2": -2.08, "asymmetry": 0.13, "Vzz_axis": "along c (towards a neighbouring Gd)", "isotope": "33S", "quadrupole_coupling_size_MHz": 3.49, "highest_NQR_line_MHz": 1.75}, "S2": {"Vzz_1e21_V_per_m2": -1.85, "asymmetry": 0.77, "Vzz_axis": "towards a neighbouring Gd", "isotope": "33S", "quadrupole_coupling_size_MHz": 3.1, "highest_NQR_line_MHz": 1.7}}}, "structure": {"cell": {"a": 5.442, "b": 5.391, "c": 16.828}, "sites": [["Gd", "4c", 0.0133, 0.25, 0.1475], ["Gd", "4c", 0.4852, 0.25, 0.8621], ["P", "8d", 0.2011, 0.5408, 0.9971], ["S", "4c", 0.0096, 0.25, 0.317], ["S", "4c", 0.4865, 0.25, 0.6889]], "relaxed_in": "r²SCAN", "starting_structure": "a measured one from the Crystallography Open Database"}, "ground_state": {"method": "r²SCAN", "program": "dft", "energy_above_hull_meV_per_atom": 0, "magnetic_order": "antiferromagnetic"}, "notes_on_the_results": {"notes": ["By Löwdin's projections, S1's p orbital along the axis of Vzz holds 1.61 electrons, and the two across it 1.56 each on average; S2's p orbital along the axis of Vzz holds 1.61 electrons, and the two across it 1.56 each on average. These counts move charge from anions to cations, so they compare only between sites with like neighbours, and to about 0.03 electron. In our tests an imbalance of under 0.2 electron followed the gradient poorly.", "The remaining notes are on the crystal's structure and ground state.", "Learned potentials relaxed some other structures of this formula and put them higher, and DFT didn't calculate them, so one may still be lower.", "At its size, the gap in r²SCAN is typically 20 to 40% too narrow, by our tests, and can be under half the real one."]}, "run_times": {"this_property": ["r²SCAN single point with electric field gradients (48 atoms, 48 k-points, spin-polarised): 93 s on 16 vCPUs (AMD EPYC).", "r²SCAN single point (48 atoms, 48 k-points, spin-polarised): 3.6 min on 16 vCPUs (AMD EPYC).", "Together these used 83 vCPU-minutes."]}}